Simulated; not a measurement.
{"formula": "NbS", "space_group": "Cm", "property": "band gap", "method": {"name": "HSE06, without phonons or spin–orbit coupling", "program": "dft", "known_error": "In our tests HSE06 closed several narrow gaps, of up to 0.3 eV, and an optical one of 0.75 eV. A zero can also be false where the real crystal has a lower symmetry."}, "notes": ["The calculation keeps the crystal's symmetry, so it could miss a gap that needs orbitals or charges to order, or atoms to pair."], "values": {"band_gap_eV": 0.0}, "structure": {"cell": {"a": 8.633, "b": 3.26, "c": 4.904, "beta": 104.12}, "sites": [["Nb", "2a", 0, 0, 0], ["Nb", "2a", 0.3593, 0, 0.4496], ["S", "2a", 0.0802, 0, 0.5444], ["S", "2a", 0.7318, 0, 0.0793]], "relaxed_in": "r²SCAN", "starting_structure": "a calculated one from the Alexandria database"}, "ground_state": {"method": "r²SCAN", "program": "dft", "energy_above_hull_meV_per_atom": 92, "band_gap_eV": 0.0, "magnetic_order": "none"}, "notes_on_the_results": {"notes": ["The valence and conduction bands overlap, by at least 0.24 eV.", "The remaining notes are on the crystal's structure and ground state.", "Another structure of this formula, a measured one (COD 1539266) in space group P6_3/mmc, lies 13 meV per atom below the crystal."]}, "run_times": {"this_property": ["HSE06 single point with band energies (4 atoms, 243 k-points, bands at 12 k-points): 17 s on 16 vCPUs (Intel Xeon).", "HSE06 single point (4 atoms, 243 k-points): 10 s on 16 vCPUs (AMD EPYC).", "Together these used 7.2 vCPU-minutes."]}}